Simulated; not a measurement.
{"material": "amorphous Si₅₈H₄₂ at 1.923 g/cm³", "family": "covalent amorphous films", "design": {"base": "Si", "second": "H", "second_percent": 42, "third": null, "third_percent": 0, "fourth": null, "fourth_percent": 0, "packing": 92}, "nominal_atomic_percent": {"H": 42.0, "Si": 58.0}, "method": "One cell of this glass, which learned potentials quenched from the melt and DFT then relaxed. One cell's values scatter about the glass's. Springs hindered gas molecules from forming while it was hot, and where there is Si they also hinder any O from bonding to C or H. The density is an input. So fast a quench leaves far more dangling bonds than a real film has, and the composition may really crystallise or unmix. VASP then calculated the cells in r²SCAN+rVV10 at one k-point, without spin. A cell counts as relaxed if no force is over 0.15 eV/Å. A learned potential proposes how the ions follow a strain or a field, and directions in which it slides are pinned. That can leave one cell's modulus a fifth too high. The moduli are Voigt's averages, an upper bound. Neighbours are counted within 0.4 Å of the sum of their covalent radii but not across four-membered rings, and their means are over the atoms other than hydrogen. The mean bond length averages each kind of bond's median, and leaves out bonds to hydrogen. The formation energy is from the elements' crystals and molecules, whose runs had their own cutoff and k-meshes, with no correction. The electrons' responses are plain r²SCAN's. The spectrum is of independent electrons on a finer mesh, with the empty bands raised by HSE06's shift. The index is at 633 nm, from ε∞ in a finite field, with that spectrum's dispersion. A defect's absorption can pull a cell's index below √ε∞.", "check_against_measurements": {"summary": "Against measurements on deposited films, at their measured densities, this method's mean error, and its root-mean-square error in a change, were: Young's modulus 15% high and 31% (9 cases, and 4 with no value); index 31% high and 76% (10 cases, and 7 with no value); dielectric constant κ 4% low and 23% (13 cases, and 1 with no value). Over amorphous materials of all sorts, they were 1% high and 2% for 50 bond lengths, and 1% high and 13% for 53 coordination numbers. The index did no better than predicting no change. No formation energy or thermal conductivity was compared.", "properties": {"Young's modulus": {"bar": "missed, with an error in a change of 31%, against a bar of 22% and 143% for predicting no change", "least_change_taken_as_resolved": "37%"}, "dielectric constant κ": {"bar": "missed, with an error in a change of 23%, against a bar of 15% and 40% for predicting no change", "least_change_taken_as_resolved": "27%"}, "mean bond length": {"bar": "missed, with an error in a change of 2.7% among films, against a bar of 2% and 22% for predicting no change", "least_change_taken_as_resolved": "4%"}, "mean coordination number": {"bar": "missed, with an error in a change of 13% (15% among films), against a bar of 10% and 69% for predicting no change", "least_change_taken_as_resolved": "17%"}}, "failed": {"refractive index": "an error in a change of 76%, against a bar of 3.5% and 18% for predicting no change"}}, "atoms_in_the_cell": {"H": 60, "Si": 82}, "density_g_per_cm3": 1.923, "youngs_modulus_gpa": 52.692, "mean_coordination": 4.0, "mean_bond_length_angstrom": 2.324, "formation_energy_ev_per_atom": 0.2, "pressure_gpa": 3.068, "bulk_modulus_gpa": 42.292, "shear_modulus_gpa": 20.386, "failures": [], "structure_from_the_learned_potential": {"cubic_cell_side_angstrom": 12.684, "positions_angstrom": {"H": [[9.938, 7.512, 8.867], [4.979, 7.746, 10.634], [10.393, 11.698, 4.571], [7.491, 7.806, 4.727], [3.608, 7.889, 2.946], [8.875, 9.395, 10.312], [2.959, 11.355, 8.572], [9.185, 8.197, 6.27], [7.796, 11.943, 5.742], [2.454, 7.978, 4.817], [10.676, 3.703, 0.501], [5.466, 9.786, 1.712], [2.406, 5.829, 3.859], [10.855, 1.178, 3.774], [0.815, 3.11, 0.044], [0.704, 10.721, 10.948], [10.25, 1.427, 12.204], [7.237, 12.147, 1.657], [3.971, 5.739, 10.784], [2.83, 3.603, 0.861], [4.084, 10.656, 10.098], [8.713, 10.0, 4.94], [3.603, 7.977, 0.111], [0.181, 12.678, 7.358], [3.406, 5.811, 1.815], [9.474, 11.94, 12.413], [8.527, 10.081, 0.692], [7.999, 5.563, 1.673], [12.587, 10.772, 5.814], [2.896, 9.508, 11.145], [1.539, 3.444, 2.672], [2.371, 7.033, 11.269], [8.149, 9.025, 2.8], [5.445, 7.041, 1.687], [2.033, 5.602, 9.384], [11.463, 12.432, 11.085], [0.84, 5.486, 1.796], [3.755, 6.279, 5.788], [7.986, 11.029, 8.899], [0.537, 8.606, 6.706], [7.367, 9.93, 6.989], [11.81, 11.943, 1.467], [11.518, 1.755, 1.619], [10.275, 9.896, 3.153], [1.352, 12.675, 10.004], [2.454, 0.586, 8.051], [11.187, 5.093, 11.147], [5.511, 6.95, 6.799], [10.235, 11.575, 9.373], [11.873, 6.204, 2.524], [1.18, 4.124, 10.437], [11.498, 7.388, 10.44], [2.273, 7.554, 7.043], [0.733, 7.417, 0.638], [7.179, 7.76, 1.037], [5.355, 8.543, 4.064], [10.584, 10.065, 6.672], [11.825, 11.008, 9.147], [11.1, 9.999, 11.248], [10.954, 6.401, 12.293]], "Si": [[10.604, 6.96, 2.532], [11.118, 8.828, 3.785], [1.949, 6.993, 9.859], [8.863, 12.107, 9.414], [8.889, 5.418, 6.476], [10.57, 2.104, 7.263], [5.361, 12.031, 7.725], [7.619, 6.327, 4.688], [7.138, 6.079, 9.226], [0.484, 9.55, 2.907], [9.728, 10.934, 0.978], [1.378, 10.783, 5.979], [5.118, 8.157, 7.58], [8.415, 12.073, 2.588], [1.785, 3.775, 7.381], [4.345, 6.648, 2.599], [7.522, 1.865, 12.414], [6.463, 10.96, 11.714], [12.365, 4.412, 4.857], [9.389, 6.143, 8.672], [12.544, 7.928, 9.546], [3.977, 3.059, 7.46], [5.043, 2.92, 9.564], [7.061, 4.502, 7.52], [7.548, 2.646, 1.877], [5.704, 9.951, 4.398], [8.569, 1.211, 8.005], [2.949, 8.232, 8.186], [10.56, 8.701, 6.082], [5.511, 3.843, 5.945], [11.188, 3.187, 1.796], [7.33, 2.833, 9.072], [3.6, 0.759, 7.12], [10.196, 7.459, 0.311], [4.252, 1.038, 10.659], [4.876, 4.651, 11.215], [0.679, 5.69, 6.473], [4.142, 0.024, 1.727], [5.123, 1.53, 0.047], [0.781, 8.911, 0.715], [4.826, 10.677, 0.703], [5.131, 11.702, 9.987], [7.566, 9.08, 10.944], [10.306, 4.451, 10.142], [3.01, 9.332, 12.612], [12.255, 0.858, 6.311], [11.472, 1.199, 11.386], [10.265, 3.788, 5.602], [8.163, 12.481, 11.616], [5.569, 3.681, 2.41], [4.611, 1.767, 3.421], [5.566, 5.303, 4.117], [6.046, 8.027, 9.626], [8.155, 1.444, 3.675], [0.352, 4.351, 2.61], [2.014, 10.328, 8.133], [7.087, 0.295, 6.547], [9.503, 3.358, 3.384], [4.274, 3.636, 0.508], [2.309, 1.684, 3.857], [7.88, 10.149, 3.732], [0.944, 2.574, 5.541], [1.963, 1.227, 10.557], [8.819, 5.562, 2.915], [1.779, 0.607, 1.8], [11.285, 9.482, 12.634], [3.925, 11.188, 3.686], [6.289, 1.807, 5.027], [5.912, 10.058, 6.675], [2.31, 9.593, 4.26], [2.749, 12.516, 5.168], [0.828, 1.632, 12.532], [11.448, 2.589, 9.412], [0.136, 11.831, 2.579], [7.039, 5.438, 11.446], [2.412, 6.44, 5.217], [1.022, 3.039, 9.434], [12.246, 7.611, 7.256], [8.307, 3.589, 11.034], [0.277, 10.204, 9.632], [7.911, 7.382, 12.491], [11.51, 12.653, 4.336]]}}, "structure_relaxed_by_dft": {"cubic_cell_side_angstrom": 12.684, "positions_angstrom": {"H": [[9.947, 7.538, 8.851], [4.999, 7.807, 10.643], [10.362, 11.701, 4.553], [7.484, 7.813, 4.78], [3.63, 7.912, 2.968], [8.909, 9.416, 10.363], [2.959, 11.365, 8.497], [9.227, 8.202, 6.295], [7.794, 11.933, 5.734], [2.454, 7.899, 4.878], [10.667, 3.769, 0.545], [5.394, 9.766, 1.692], [2.488, 5.66, 3.957], [10.91, 1.196, 3.772], [0.808, 3.108, 0.047], [0.699, 10.75, 10.926], [10.252, 1.406, 12.212], [7.155, 12.104, 1.605], [4.036, 5.732, 10.678], [2.766, 3.576, 0.768], [4.018, 10.664, 10.051], [8.707, 10.002, 4.922], [3.504, 7.935, 0.145], [0.218, 12.657, 7.375], [3.317, 5.827, 1.867], [9.448, 11.962, 12.364], [8.474, 10.099, 0.638], [8.108, 5.592, 1.676], [12.566, 10.77, 5.821], [2.833, 9.459, 11.117], [1.548, 3.462, 2.658], [2.403, 6.943, 11.287], [8.195, 8.978, 2.783], [5.399, 6.993, 1.613], [2.011, 5.621, 9.297], [11.498, 12.427, 11.022], [0.822, 5.537, 1.849], [3.815, 6.192, 5.885], [7.93, 11.014, 8.883], [0.614, 8.603, 6.746], [7.371, 9.98, 6.96], [11.76, 11.89, 1.56], [11.553, 1.783, 1.607], [10.314, 9.95, 3.194], [1.347, 12.666, 9.992], [2.468, 0.621, 8.091], [11.208, 5.197, 11.124], [5.537, 6.992, 6.781], [10.195, 11.501, 9.427], [11.924, 6.327, 2.509], [1.303, 4.128, 10.466], [11.512, 7.417, 10.469], [2.299, 7.47, 7.117], [0.666, 7.432, 0.538], [7.129, 7.746, 1.066], [5.348, 8.504, 4.111], [10.609, 10.114, 6.747], [11.812, 11.008, 9.094], [11.036, 9.994, 11.251], [10.928, 6.408, 12.377]], "Si": [[10.609, 6.99, 2.602], [11.127, 8.871, 3.839], [1.98, 6.981, 9.873], [8.83, 12.071, 9.42], [8.922, 5.433, 6.47], [10.607, 2.119, 7.339], [5.362, 12.061, 7.715], [7.636, 6.34, 4.691], [7.134, 6.068, 9.268], [0.515, 9.503, 2.941], [9.652, 10.99, 0.94], [1.369, 10.741, 5.922], [5.146, 8.203, 7.563], [8.317, 12.075, 2.561], [1.77, 3.761, 7.368], [4.327, 6.646, 2.584], [7.494, 1.887, 12.32], [6.416, 10.908, 11.699], [12.376, 4.421, 4.877], [9.377, 6.176, 8.653], [12.573, 7.939, 9.579], [3.996, 3.1, 7.447], [5.063, 2.903, 9.547], [7.07, 4.529, 7.501], [7.609, 2.821, 1.729], [5.699, 9.933, 4.354], [8.586, 1.202, 8.014], [2.98, 8.23, 8.206], [10.593, 8.749, 6.137], [5.543, 3.829, 5.909], [11.172, 3.204, 1.832], [7.351, 2.856, 9.041], [3.594, 0.796, 7.13], [10.166, 7.485, 0.375], [4.268, 1.03, 10.662], [4.887, 4.635, 11.199], [0.688, 5.691, 6.491], [4.116, 0.016, 1.678], [5.136, 1.547, 0.041], [0.725, 8.92, 0.71], [4.742, 10.66, 0.678], [5.102, 11.678, 9.972], [7.591, 9.064, 10.955], [10.342, 4.518, 10.122], [2.944, 9.301, 12.592], [12.242, 0.831, 6.35], [11.483, 1.181, 11.4], [10.303, 3.778, 5.663], [8.042, 12.499, 11.589], [5.559, 3.652, 2.371], [4.584, 1.739, 3.402], [5.587, 5.3, 4.079], [6.067, 8.043, 9.617], [8.074, 1.488, 3.527], [0.352, 4.366, 2.635], [2.015, 10.321, 8.09], [7.104, 0.307, 6.534], [9.52, 3.292, 3.469], [4.224, 3.65, 0.489], [2.288, 1.66, 3.873], [7.886, 10.115, 3.695], [0.916, 2.547, 5.548], [1.982, 1.206, 10.556], [8.87, 5.512, 2.956], [1.773, 0.585, 1.805], [11.234, 9.516, 12.65], [3.935, 11.22, 3.675], [6.282, 1.782, 4.986], [5.914, 10.098, 6.626], [2.388, 9.546, 4.246], [2.752, 12.497, 5.198], [0.836, 1.626, 12.538], [11.493, 2.627, 9.472], [0.145, 11.794, 2.626], [7.058, 5.399, 11.484], [2.484, 6.371, 5.272], [1.077, 3.047, 9.464], [12.29, 7.623, 7.277], [8.369, 3.591, 10.997], [0.277, 10.228, 9.603], [7.88, 7.365, 12.526], [11.5, 12.646, 4.363]]}}, "run_times": ["melt and quenches on learned NEPs in LAMMPS, and an anneal on PET-MAD-S 1.6, 6 runs (142 to 143 atoms): 3,624 to 8,101 s each on 4 vCPUs (AMD EPYC, Intel Xeon).", "r²SCAN+rVV10 relaxation in VASP, 6 runs (142 to 143 atoms): 265 to 780 s each on 16 vCPUs (AMD EPYC).", "r²SCAN response to a field in VASP, 4 runs (143 atoms): 1,009 to 1,732 s each on 16 vCPUs (AMD EPYC).", "r²SCAN+rVV10 force constants in VASP, 4 runs (143 atoms): 663 to 793 s each on 16 vCPUs (AMD EPYC).", "r²SCAN+rVV10 elastic constants in VASP, 6 runs (142 to 143 atoms): 803 to 2,490 s each on 16 vCPUs (AMD EPYC).", "HSE06 levels in VASP, 4 runs (143 atoms): 71 to 107 s each on 16 vCPUs (AMD EPYC).", "r²SCAN optical spectrum in VASP, 4 runs (143 atoms): 294 to 443 s each on 16 vCPUs (AMD EPYC, Intel Xeon)."]}